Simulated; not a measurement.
{"formula": "Rb2BO3", "space_group": "P6_3/mmc", "property": "refractive index and optical absorption", "method": {"name": "r²SCAN by independent particles, moved to HSE06's gap, without excitons, local fields, phonons or spin–orbit coupling", "program": "dft", "known_error": "We have no test on magnets, and in our tests on 54 other crystals with direct gaps over 1.2 eV, it missed the refractive index measured below the gap by 3% on average."}, "notes": ["In a magnet one shift for all transitions is crude, and those within an ion's own shell, which colour many such crystals, are missing. Local fields, which are strong in a molecule or a molecular ion, would lower the index most along its bonds, and can halve the birefringence.", "The onsets share the error of HSE06's gap. We have no test on such magnets, and in our tests on 44 magnetic insulators of 3d metals HSE06 missed the measured gap by 0.7 eV on average.", "The remaining notes are on the crystal's structure and ground state.", "r²SCAN can choose the wrong magnetic order, or give one to a crystal that really has none."], "caution": "Some of these results are doubtful; see the notes after them.", "values": {"refractive_index_at_long_wavelengths": 1.7, "electronic_permittivity": 2.89, "refractive_index_at_589_nm": 2.57, "refractive_index_at_589_nm_by_polarisation": {"across c": 2.96, "along c": 1.5}, "birefringence_at_long_wavelengths": 0.318, "birefringence_at_589_nm": 1.503, "abbe_number": null, "onset_of_direct_absorption_at_1_per_μm_eV": 2.14, "onset_above_band_gap_eV": 0.11, "onset_of_direct_absorption_at_10_per_μm_eV": 2.18, "direct_absorption_at_589_nm_per_μm": 0, "efficiency_of_an_ideal_solar_cell_0.5_μm_thick_by_direct_absorption_percent": 13.1}, "structure": {"cell": {"a": 6.158, "c": 7.144}, "sites": [["Rb", "2a", 0, 0, 0], ["Rb", "2c", "1/3", "2/3", 0.25], ["B", "2d", "1/3", "2/3", 0.75], ["O", "6h", 0.7941, 0.5882, 0.25]], "relaxed_in": "r²SCAN", "starting_structure": "a calculated one from the Alexandria database"}, "ground_state": {"method": "r²SCAN", "program": "dft", "energy_above_hull_meV_per_atom": 54, "magnetic_order": "antiferromagnetic", "kind_of_order_is_decided_in_this_method": false}, "notes_on_the_results": {"notes": ["Every transition is moved up by 0.87 eV, which makes the least direct gap 2.14 eV, as in HSE06. The band gap in HSE06 is 2.03 eV, and without phonons nothing is absorbed between the two.", "The transition across r²SCAN's least direct gap is weak: its Kane energy 2|p|²/m is 0.11 eV, as a mean over polarisations (0.16 across c and 0.00 along c). No transition at that point up to 3.0 eV higher has a mean Kane energy of 1 eV. But absorption is strong just above that gap, so the transition across the least direct gap doesn't describe the edge.", "Some polarisation reaches 1 per μm at 2.14 eV, and at 2.36 eV all of them do, a spread of 0.22 eV. By axis, it is first reached at 2.14 eV across c and 2.36 eV along c.", "Up to 9 eV, the mean ε₂, smoothed by 0.1 eV, has peaks of 5.9 at 2.3 eV and 2.1 at 5.4 eV.", "The mean index doesn't rise from 656 nm to 486, where it is 2.04 and 0.24, so it has no Abbe number.", "Sunlight (AM1.5G) offers 13.9 mA/cm² above the band gap of 2.03 eV, of which a film 500 nm thick on a mirror, with no reflection at its front, absorbs 8.3 by direct transitions. With only the radiative loss of a perfect absorber with that gap, a film's efficiency would be 13.1%.", "The order of its spins splits polarisations that the given structure makes alike, so the spread of the onsets is unsure, and the birefringence may owe something to that order.", "The remaining notes are on the crystal's structure and ground state.", "The magnetic order is undecided, since the lowest states are too close to rank with confidence.", "The gap depends on the order: in r²SCAN and on the same k-points, another state, with a net moment of 1.0 μB per formula unit, has a gap that is 0.06 eV narrower.", "Where a spin is spread over several atoms, as here, the gap in r²SCAN was typically about half of HSE06's in our tests."]}, "run_times": {"this_property": ["HSE06 single point with band energies (24 atoms, 18 k-points, bands at 6 k-points, spin-polarised): 30 s on 16 vCPUs (AMD EPYC).", "r²SCAN single point with independent-particle optics (24 atoms, 108 k-points, 169 bands, k·p interpolation between the k-points, spin-polarised): 46 s on 16 vCPUs (AMD EPYC).", "r²SCAN single point with independent-particle optics (24 atoms, 108 k-points, 1 k-point for the optics, 34 empty bands, spin-polarised): 47 s on 16 vCPUs (Intel Xeon).", "Together these used 33 vCPU-minutes."]}}